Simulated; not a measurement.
{"formula": "Zr2P3S", "space_group": "P4mm", "property": "Bader charges", "method": {"name": "r²SCAN, with Bader's analysis of the density", "program": "our DFT code", "known_error": "In our tests on over 100 crystals, our DFT code's and VASP's mean charges of an element differed by 0.01 e in the median, and by about 0.3 e at most, in perchlorates, where our DFT code's match a calculation with all the electrons."}, "notes": ["Sites are numbered by element in the order of the structure's list, and are given only where an element's atoms differ by 0.05 e or more.", "A Bader charge is not an oxidation state: in a salt it's usually smaller, and in an alloy it also counts how the atoms share the space.", "Our own script averages the atoms' charges, and gives any maximum of the density on a bond between two like atoms of a non-metal or metalloid to those atoms.", "Electrons between the atoms, as in an electride, count as an atom's unless the density has a maximum there."], "structure": {"cell": {"a": 3.603, "c": 7.849}, "sites": [["Zr", "1a", 0, 0, 0], ["Zr", "1b", 0.5, 0.5, 0.4688], ["P", "1a", 0, 0, 0.3558], ["P", "2c", 0.5, 0, 0.7363], ["S", "1b", 0.5, 0.5, 0.1105]], "relaxed_in": "r²SCAN", "starting_structure": "a calculated one from the Materials Project"}, "values": {"mean_charges_e": {"Zr": 1.89, "P": -0.87, "S": -1.17}, "charges_of_unlike_sites_e": {"Zr1": 1.93, "Zr2": 1.86, "P1": -1.28, "P2": -0.67}, "mean_basin_volumes_Å3": {"Zr": 12.4, "P": 18.8, "S": 20.7}}, "ground_state": {"method": "r²SCAN", "program": "our DFT code", "energy_above_hull_meV_per_atom": 37, "magnetic_order": "none"}, "run_times": {"this_property": ["Our DFT code, r²SCAN single point with Bader charges (6 atoms, 968 k-points): 16 s on 4 vCPUs (AMD EPYC)."]}}